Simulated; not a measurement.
{"formula": "Pd8Au2Sn", "space_group": "C2/m", "property": "relaxed structure and formation energy", "method": {"name": "r²SCAN", "program": "dft", "known_error": "On alloys and other crystals with few anions or none in our tests, it missed measured formation enthalpies by 0.05 eV per atom and volumes by 1.5% on average. Its competing phases and elements may have used any of our builds. Put on one zero, their energies agreed within 0.13 meV per atom in nine of ten, but about one magnetic run in fifty ended in another state."}, "notes": ["A learned potential took the relaxation's first steps, and DFT finished it. No distortion of lower symmetry was looked for, except any that an order of spins or orbitals brings, so the crystal may be unstable against one.", "The values with spin–orbit coupling rest on a further run, with no atom moved. All the others leave it out.", "The hull is built from a list of measured and predicted phases of these elements, in the same method. Most of those were relaxed by a learned potential and then loosely by DFT, which in a few left the potential's cell as it was.", "In our tests the cohesive energies of 22 transition metals missed by 0.4 eV per atom on average, and a compound carries its elements' errors in proportion.", "The states at the Fermi level are averaged over about 0.1 eV.", "A label such as Pd1 counts that element's sites, in the structure's order.", "The formation energy is relative to fcc Pd (ferromagnetic in r²SCAN, unlike the real metal; the moments lower that metal by about 10 meV per Pd atom), fcc Au and grey Sn.", "Our list of phases has no other structure of this formula, so none was compared.", "r²SCAN puts grey tin, the reference for Sn, about 0.1 eV per atom too far below white tin, the metal (against the real difference in Mehl et al., arXiv:2010.07168). So a metal's formation energy can be about 0.1 eV too high for each Sn atom, as our fit to measured intermetallics also finds, with a wide scatter. That changes its energy above the hull only where elemental Sn is a competing phase."], "values": {"formation_energy_eV_per_atom": -0.246, "energy_above_hull_meV_per_atom": 0, "cohesive_energy_eV_per_atom": 4.15, "band_gap_eV": 0.0, "states_at_fermi_level_per_eV_per_atom": 0.63, "unenhanced_sommerfeld_coefficient_mJ_per_K2_per_mol_of_atoms": 1.49, "density_g_per_cm3": 13.08, "volume_Å3_per_atom": 15.74, "magnetic_order": "none", "formation_energy_with_spin_orbit_eV_per_atom": -0.248, "band_gap_with_spin_orbit_eV": 0.0, "states_at_fermi_level_with_spin_orbit_per_eV_per_atom": 0.62, "dimensions_of_bonding": 3, "is_polar": false, "nearest_neighbours_Å": {"Pd–Pd": 2.77, "Pd–Sn": 2.77, "Pd–Au": 2.78}, "neighbours": {"Pd1": "8 Pd at 2.77 to 2.83 Å, 1 Sn at 2.78 Å and 3 Au (2 at 2.83 and 1 at 2.84 Å) [cuboctahedron]", "Pd2": "1 Sn at 2.77 Å, 3 Au (1 at 2.80 and 2 at 2.81 Å) and 8 Pd at 2.80 to 2.85 Å [cuboctahedron]", "Pd3": "7 Pd at 2.78 to 2.83 Å, 2 Sn at 2.80 Å and 3 Au at 2.84 Å [cuboctahedron]", "Pd4": "9 Pd at 2.78 to 2.83 Å, 1 Au at 2.78 Å and 2 Sn at 2.82 Å [cuboctahedron]", "Au": "10 Pd at 2.78 to 2.84 Å and 2 Au at 2.86 Å [cuboctahedron]", "Sn": "12 Pd at 2.77 to 2.82 Å [cuboctahedron]"}, "shortest_distances_of_other_pairs_Å": {"Au–Sn": 3.96}, "lowest_mixture_of_other_formulas": [{"formula": "Pd12Au6Sn", "space_group": "R-3", "share_of_atoms": 0.508, "formation_energy_eV_per_atom": -0.186, "structure_is_from": "Alexandria"}, {"formula": "Pd13Sn2", "space_group": "P-1", "share_of_atoms": 0.321, "formation_energy_eV_per_atom": -0.291, "structure_is_from": "OQMD"}, {"formula": "Pd6AuSn", "space_group": "C2/m", "share_of_atoms": 0.171, "formation_energy_eV_per_atom": -0.298, "structure_is_by_analogy": true}], "energy_above_that_mixture_meV_per_atom": -7}, "structure": {"cell": {"a": 14.253, "b": 4.02, "c": 6.27, "beta": 105.4}, "sites": [["Pd", "4i", 0.0893, 0, 0.451], ["Pd", "4i", 0.1798, 0, 0.9084], ["Pd", "4i", 0.3647, 0, 0.8224], ["Pd", "4i", 0.4557, 0, 0.2743], ["Au", "4i", 0.2741, 0, 0.361], ["Sn", "2a", 0, 0, 0]], "relaxed_in": "r²SCAN", "before_relaxation": {"source": "a guess, made by putting other elements into another crystal's structure, and relaxing or resizing it with learned potentials", "space_group": "C2/m", "cell": {"a": 14.322, "b": 4.026, "c": 6.251, "beta": 105.04}, "sites": [["Pd", "4i", 0.0893, 0, 0.4519], ["Pd", "4i", 0.18, 0, 0.9084], ["Pd", "4i", 0.3644, 0, 0.8223], ["Pd", "4i", 0.4565, 0, 0.2727], ["Au", "4i", 0.2748, 0, 0.3601], ["Sn", "2a", 0, 0, 0]]}}, "notes_on_the_results": {"notes": ["The relaxed crystal is itself among the listed phases, one built by analogy with a form of Pd₈Pt₂Sn.", "No lower state came from starting with parallel or opposed spins."]}, "run_times": {"relaxation_and_ground_state": ["The learned potential PET-MAD, first guess at the structure, which DFT may not use (11 atoms): 12 s on 4 vCPUs (AMD EPYC).", "r²SCAN single point, 2 runs (11 atoms): 12 s (72 k-points, spin-polarised) and 17 s (200 k-points, light settings) on 4 vCPUs (AMD EPYC).", "r²SCAN single point, 12 runs (11 atoms): from 10 s (200 k-points, spin-polarised, light settings) to 17 s (576 k-points) on 16 vCPUs, summing to 2.5 min.", "r²SCAN relaxation (11 atoms, 225 k-points, 6 steps): 13 s on 16 vCPUs (AMD EPYC).", "r²SCAN single point with band energies (11 atoms, 280 k-points, bands at 348 k-points): 17 s on 16 vCPUs (AMD EPYC).", "r²SCAN single point with density of states (11 atoms, 135 k-points, 1,080-point k-mesh for the density of states): 13 s on 16 vCPUs (AMD EPYC).", "r²SCAN+SOC single point with density of states (11 atoms, 135 k-points, 1,080-point k-mesh for the density of states): 55 s on 16 vCPUs (AMD EPYC).", "Together these used 69 vCPU-minutes."]}}